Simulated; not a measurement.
{"formula": "CuGa3As2Se2", "space_group": "P-4m2", "property": "point defect", "of": {"defect": "Mn on Cu's site"}, "method": {"name": "DD-RSH-CAM supercell at one k-point, with the atoms held where r²SCAN left them after a search in PBEsol, and corrected for its size", "program": "VASP 6.6.1, with our DFT code for the band gap and the permittivities, and pydefect 0.10.1 for the correction", "known_error": "Only four levels of V to Ni in semiconductors were checked, which were 0.5 eV from measured ones on average and up to 1.2."}, "notes": ["Those differ slightly, which adds to the error of any difference between the runs, and can by itself fail a check.", "Charges from +4 to 0 were calculated, in a supercell of 64 atoms whose images lie 11.2 Å apart. There, at one mean-value k-point, away from Γ, VASP relaxed 26 defect structures with PBEsol, and then, with r²SCAN, the best at each charge that the defect held. A relaxation stops, often at its first step in the second functional, once it is predicted to gain under 4 meV more in the first or 8 meV in the second, and that gain is counted. One that runs out of steps may have up to 50 meV left. The size correction (after Kumagai and Oba) uses a static permittivity of 11.5 to 12.3 by axis, from our DFT code's perturbation theory with r²SCAN. That functional gives this crystal a direct gap of only 0.30 eV, so the permittivity is a rough one, from a coarse k-mesh that avoids the points of high symmetry.", "Where Mn has a partly filled d or f shell, its levels are less sure, since its structures and spins are r²SCAN's, and a hybrid too can misplace such a shell.", "Only the nearest neighbours are listed, so longer bonds may be left out.", "The remaining notes are on the crystal's structure and ground state.", "r²SCAN puts Cu's and Ag's filled d levels too high, so such a compound's gap is typically 0.6 to 1.1 eV too narrow, and can close."], "caution": "Some of these results are doubtful; see the notes after them.", "values": {"host_band_gap_eV": 1.29, "stable_charges": [1, 0], "further_charges_may_be_stable": true, "transition_levels": [{"charges": "+1/0", "above_valence_band_eV": null, "below_conduction_band_eV": null}]}, "structure": {"cell": {"a": 3.976, "c": 11.282}, "sites": [["Cu", "1a", 0, 0, 0], ["Ga", "1d", 0, 0, 0.5], ["Ga", "2f", 0.5, 0.5, 0.2484], ["As", "2g", 0, 0.5, 0.3737], ["Se", "2g", 0, 0.5, 0.8801]], "relaxed_in": "r²SCAN", "starting_structure": "a calculated one, made by putting other elements into a structure from the Materials Project or the Crystallography Open Database and relaxing it with the learned potential PET-OMat"}, "ground_state": {"method": "r²SCAN", "program": "our DFT code", "energy_above_hull_meV_per_atom": 9, "magnetic_order": "none"}, "notes_on_the_results": {"notes": ["VASP then ran DD-RSH-CAM on two of the defect's structures and on the perfect cell, with the atoms held. Those are the states that were stable in r²SCAN or might become so, and the hybrid hasn't tested any other charge. The valence-band top is the perfect cell's highest level, moved by r²SCAN's step from its k-point to the true top, and the gap of 1.3 eV is DD-RSH-CAM's by our DFT code. DD-RSH-CAM's share of exact exchange falls from 100% at short range to 9% at long range, which is the inverse of the crystal's electronic permittivity, and is half way between at 0.4 Å. In our tests DD-RSH-CAM gives Cu₂O its measured gap, but makes those of CuCl, CuBr and CuI 0.5 to 0.8 eV too wide.", "As the Fermi level rises through the gap, the defect's charge goes from +1 to 0. (+1/0) isn't settled: at a charge of 0, a further electron may well be held like the one before it, but this method can't show by how much. It isn't known whether the defect can turn negative.", "Counting from the valence-band top, the study from r²SCAN's energies, in HSE06's gap of 1.0 eV, has (+1/0) not settled.", "At a charge of +1, with five unpaired electrons and 98% of the atoms' spin on one Mn, it has 4 Se at 2.52 Å, where Cu had 4 Se at 2.40 Å.", "In DD-RSH-CAM some of the charge is in a band at a charge of 0, so that state is left out.", "These further numbers aren't settled. A state at a charge of 0 isn't counted, since some of the charge is in a band. If it is counted, then by DD-RSH-CAM's own states, at +1 and 0, (+1/0) lies 0.50 eV inside the conduction band. The energy of so spread an electron depends on the cell. At its one k-point, the perfect crystal's lowest empty level lies 0.78 eV above the conduction-band bottom, and the electron gains up to 0.15 eV by exchange with itself."]}, "run_times": {"this_property": ["Our DFT code, r²SCAN DFPT permittivity and Born charges with their ground state (8 atoms, 200 k-points, 1,600-point k-mesh for the density and further k-points of its own for the field's response): 45 s on 16 vCPUs (AMD EPYC).", "Our DFT code, RPA@r²SCAN dielectric matrix at one q-point with its ground state (8 atoms, 4 k-points, 744 empty bands, 150 eV screening cutoff): 13 s on 16 vCPUs (AMD EPYC).", "Our DFT code, DD-RSH-CAM single point (8 atoms, 147 k-points): 80 s on 16 vCPUs (AMD EPYC).", "Our DFT code, DD-RSH-CAM's screened stand-in single point with band energies (8 atoms, 147 k-points, bands at 2 k-points): 1.8 min on 16 vCPUs (AMD EPYC).", "Our DFT code, r²SCAN single point (8 atoms, 50 k-points): 9 s on 4 vCPUs (AMD EPYC).", "Our DFT code, HSE06 single point with band energies, 2 runs (8 atoms, 147 k-points): 71 s (bands at 2 k-points) and 2.4 min (bands at 5 k-points) on 16 vCPUs (AMD EPYC).", "Our DFT code, HSE06 single point (8 atoms, 147 k-points): 47 s on 16 vCPUs (AMD EPYC).", "Our DFT code, r²SCAN single point with band energies (8 atoms, 150 k-points, bands at 4 k-points): 14 s on 4 vCPUs (AMD EPYC).", "Our DFT code, r²SCAN DFPT permittivity and Born charges with their ground state (8 atoms, 50 k-points): 4.5 min on 4 vCPUs (AMD EPYC).", "Our DFT code, r²SCAN DFPT Γ-point phonons with their ground state (8 atoms, 50 k-points): 24 min on 4 vCPUs (AMD EPYC).", "pydefect, finite-size charge corrections, 24 runs: 2 to 3 s each on 4 vCPUs, summing to 52 s.", "Its runs, timed or not, include those on the perfect crystal, and the semilocal search for the defect's structures."]}}